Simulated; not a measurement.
{"formula": "VRuSb", "space_group": "F-43m", "property": "spin–orbit splittings at the band edges", "method": {"name": "r²SCAN with spin–orbit coupling", "program": "dft", "known_error": "In our tests on 11 semiconductors with no atom heavier than tellurium, r²SCAN's split-off energies were typically 5% under the measured ones (in Carrier and Wei, arXiv:cond-mat/0403409), while its gaps are usually too narrow, and its spin splittings have had only one test against measurement (Sakano et al., arXiv:1205.3005)."}, "notes": ["The bands, and so the gap, were made self-consistent with spin–orbit coupling, with no atom moved."], "caution": "The crystal's structure or ground state is in some doubt; see the notes after the results.", "values": {"r²SCAN_gap_without_the_coupling_eV": 0.45, "r²SCAN_gap_with_the_coupling_eV": 0.42, "valence_top_at": "L", "conduction_bottom_at": "X", "valence_spin_splitting_meV": 0, "valence_spin_splitting_coefficient_α_eV_Å": "under 0.05", "conduction_spin_splitting_meV": 0, "conduction_spin_splitting_coefficient_α_eV_Å": "under 0.05"}, "structure": {"cell": {"a": 6.007}, "sites": [["V", "4a", 0, 0, 0], ["Ru", "4c", 0.25, 0.25, 0.25], ["Sb", "4b", 0.5, 0.5, 0.5]], "relaxed_in": "r²SCAN", "starting_structure": "a calculated one from the Materials Project"}, "ground_state": {"method": "r²SCAN", "program": "dft", "energy_above_hull_meV_per_atom": 14, "magnetic_order": "none"}, "notes_on_the_results": {"notes": ["Without the coupling, neither edge is a threefold level that lies clear of the other bands, so no split-off energy is given.", "Spins at the valence edge: the band's two branches lie within 1 meV of each other. Near L they have no splitting that is linear in k, or one with a coefficient under 0.05 eV Å.", "Spins at the conduction edge: the band's two branches lie within 1 meV of each other. Near X they have no splitting that is linear in k, or one with a coefficient under 0.05 eV Å.", "The remaining notes are on the crystal's structure and ground state.", "In r²SCAN, a gap as narrow as this crystal's is often half the real one, or less."]}, "run_times": {"this_property": ["r²SCAN+SOC single point with band energies (3 atoms, 7×7×7 k-mesh, with a search for the band edges): 38 s on 4 vCPUs (Intel Xeon)."]}}